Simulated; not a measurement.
{"material": "amorphous La₃₇Ti₃₂Zr₃₁ oxide", "family": "amorphous high-κ oxides", "design": {"base": "Zr", "second": "La", "second_percent": 37, "third": "Ti", "third_percent": 32, "fourth": null, "fourth_percent": 0, "nitrogen": 0}, "nominal_atomic_percent": {"La": 13.14, "O": 64.48, "Ti": 11.37, "Zr": 11.01}, "method": "One cell of this glass, which learned potentials quenched from the melt and DFT then relaxed. One cell's values scatter about the glass's. Springs kept the hot anions from pairing. So fast a quench leaves more disorder than a real glass has, and the composition may really crystallise or unmix. VASP then calculated the cells in r²SCAN+rVV10 at one k-point, without spin. A cell counts as relaxed if no force is over 0.15 eV/Å. A learned potential proposes how the ions follow a strain or a field, and directions in which it slides are pinned. That can leave one cell's modulus a fifth too high. The moduli are Voigt's averages, an upper bound. Neighbours are counted within 1.32 times the cation's usual distance to its three nearest anions, and their means are over the cations. The mean bond length averages each kind of bond's median. The formation energy is from the elements' crystals and molecules, whose runs had their own cutoff and k-meshes, with no correction. The electrons' responses are plain r²SCAN's. The spectrum is of independent electrons on a finer mesh, with the empty bands raised by HSE06's shift. Tauc's line is fitted where α is 30,000 to 200,000 per cm, and no gap is given where it ends well below the cells' lowest transitions. The index is at 633 nm, from ε∞ in a finite field, with that spectrum's dispersion.", "check_against_measurements": {"summary": "Against measurements on dense films and bulk glasses of oxides and oxynitrides, this method's mean error, and its root-mean-square error in a change, were: density 1% low and 5% (45 cases); Young's modulus 18% low and 21% (29 cases); index 1% high and 3% (34 cases); dielectric constant κ 3% low and 37% (76 cases); Tauc gap 13% low and 23% (31 cases, and 1 with no value). Over amorphous materials of all sorts, they were 1% high and 2% for 50 bond lengths, and 1% high and 13% for 53 coordination numbers. No formation energy or thermal conductivity was compared.", "properties": {"density": {"bar": "met", "least_change_taken_as_resolved": "12%"}, "Young's modulus": {"bar": "missed, with an error in a change of 21% (23% among films), against a bar of 11% and 64% for predicting no change", "least_change_taken_as_resolved": "26%"}, "refractive index": {"bar": "missed, with an error in a change of 4.1% among films, against a bar of 3.5% and 19% for predicting no change", "least_change_taken_as_resolved": "7%"}, "dielectric constant κ": {"bar": "missed, with an error in a change of 37% (45% among films), against a bar of 15% and 90% for predicting no change", "least_change_taken_as_resolved": "57%"}, "Tauc gap": {"bar": "missed, with an error in a change of 23%, against a bar of 9% and 39% for predicting no change", "least_change_taken_as_resolved": "26%"}, "mean bond length": {"bar": "missed, with an error in a change of 2.7% among films, against a bar of 2% and 22% for predicting no change", "least_change_taken_as_resolved": "4%"}, "mean coordination number": {"bar": "missed, with an error in a change of 13% (15% among films), against a bar of 10% and 69% for predicting no change", "least_change_taken_as_resolved": "17%"}}}, "known_limit": "In the comparison with measurements, five of nine films with much La or Zr had a calculated κ of 1.6 to 1.8 times the measured one, though two of LaLuO₃ had a third too little. So a rise in κ that comes from adding either may not be real.", "atoms_in_the_cell": {"La": 14, "O": 67, "Ti": 12, "Zr": 11}, "density_g_per_cm3": 5.409, "youngs_modulus_gpa": 87.27, "mean_coordination": 6.324, "mean_bond_length_angstrom": 2.234, "formation_energy_ev_per_atom": -3.636, "bulk_modulus_gpa": 107.75, "shear_modulus_gpa": 31.967, "failures": [], "structure_from_the_learned_potential": {"cubic_cell_side_angstrom": 11.237, "positions_angstrom": {"La": [[4.434, 1.716, 1.85], [10.601, 7.208, 5.767], [5.022, 8.499, 9.093], [2.421, 4.585, 4.71], [7.323, 2.479, 9.525], [5.959, 5.644, 4.709], [9.966, 4.316, 11.102], [3.348, 8.613, 4.822], [1.627, 10.131, 7.736], [0.259, 1.893, 2.47], [1.915, 9.9, 1.194], [9.224, 4.787, 3.718], [7.527, 7.174, 0.662], [5.645, 0.496, 5.867]], "O": [[3.812, 6.463, 5.742], [5.485, 3.884, 9.295], [3.586, 2.118, 7.971], [8.808, 4.209, 8.589], [5.495, 10.735, 1.668], [8.168, 0.18, 1.164], [9.872, 6.486, 7.885], [1.496, 1.324, 9.194], [4.867, 8.36, 2.84], [0.299, 5.941, 3.864], [1.418, 2.359, 4.759], [3.159, 10.826, 5.967], [0.654, 2.663, 0.195], [0.528, 5.016, 1.229], [6.311, 2.072, 7.378], [3.005, 3.523, 10.36], [3.485, 6.467, 9.184], [4.987, 4.022, 1.066], [5.935, 9.278, 4.981], [3.064, 8.579, 10.818], [10.905, 10.685, 9.259], [7.306, 3.338, 3.649], [0.437, 4.701, 9.234], [2.784, 5.849, 0.398], [3.224, 8.384, 7.26], [7.03, 5.622, 2.568], [9.482, 2.998, 1.931], [0.4, 0.213, 5.726], [9.933, 0.128, 3.183], [9.867, 2.399, 4.453], [7.724, 0.131, 9.686], [3.062, 4.556, 7.456], [7.579, 4.397, 0.128], [2.26, 7.831, 2.417], [8.984, 6.534, 10.14], [5.157, 6.755, 0.619], [0.987, 8.95, 5.247], [9.785, 1.942, 9.974], [3.671, 10.556, 8.906], [6.402, 9.286, 10.806], [6.873, 7.844, 7.571], [2.873, 0.628, 0.399], [8.148, 6.954, 5.176], [3.952, 5.718, 3.193], [1.615, 11.053, 3.342], [6.467, 5.069, 6.989], [1.264, 6.109, 6.524], [9.583, 6.362, 1.824], [0.502, 7.675, 0.072], [5.469, 1.056, 10.626], [6.264, 6.408, 9.686], [4.613, 3.765, 5.291], [6.74, 2.125, 1.55], [3.982, 1.149, 4.075], [9.947, 4.781, 5.971], [7.772, 9.026, 2.397], [10.984, 8.961, 2.68], [11.159, 11.227, 0.728], [6.904, 0.202, 3.846], [1.046, 7.851, 8.818], [9.327, 8.97, 11.093], [2.417, 3.239, 2.225], [9.455, 8.984, 7.886], [0.347, 3.119, 7.166], [9.561, 9.424, 5.155], [7.426, 10.593, 6.938], [9.538, 1.272, 7.087]], "Ti": [[2.364, 0.742, 4.747], [6.255, 9.756, 3.023], [10.774, 1.907, 5.935], [1.96, 4.0, 0.679], [10.358, 4.641, 7.715], [3.898, 6.963, 1.95], [2.791, 6.538, 7.31], [6.676, 10.967, 0.054], [11.226, 1.019, 10.336], [6.723, 4.002, 1.668], [2.059, 7.229, 10.339], [11.016, 10.114, 4.384]], "Zr": [[4.992, 3.594, 7.272], [4.659, 5.19, 10.57], [7.667, 8.792, 5.992], [9.546, 10.006, 1.536], [0.232, 6.886, 2.095], [1.858, 3.343, 8.556], [8.171, 1.583, 2.954], [9.011, 10.949, 8.237], [3.621, 1.05, 9.757], [7.644, 6.072, 8.306], [10.263, 7.98, 9.535]]}}, "structure_relaxed_by_dft": {"cubic_cell_side_angstrom": 11.215, "positions_angstrom": {"La": [[4.413, 1.708, 1.835], [10.586, 7.203, 5.773], [5.007, 8.478, 9.092], [2.4, 4.566, 4.726], [7.314, 2.481, 9.496], [5.936, 5.615, 4.684], [9.942, 4.331, 11.082], [3.345, 8.584, 4.806], [1.634, 10.111, 7.696], [0.261, 1.89, 2.449], [1.888, 9.868, 1.174], [9.194, 4.775, 3.715], [7.507, 7.165, 0.671], [5.608, 0.496, 5.871]], "O": [[3.822, 6.444, 5.728], [5.458, 3.851, 9.282], [3.573, 2.104, 7.927], [8.798, 4.215, 8.579], [5.487, 10.718, 1.677], [8.149, 0.196, 1.177], [9.878, 6.469, 7.877], [1.504, 1.306, 9.163], [4.854, 8.341, 2.837], [0.304, 5.926, 3.862], [1.394, 2.352, 4.727], [3.165, 10.807, 5.938], [0.658, 2.651, 0.176], [0.531, 5.007, 1.225], [6.301, 2.07, 7.37], [3.007, 3.503, 10.339], [3.489, 6.437, 9.163], [4.973, 4.014, 1.074], [5.892, 9.263, 4.986], [3.048, 8.558, 10.788], [10.895, 10.635, 9.241], [7.285, 3.343, 3.658], [0.452, 4.692, 9.221], [2.78, 5.835, 0.39], [3.236, 8.362, 7.24], [7.012, 5.621, 2.562], [9.454, 2.997, 1.913], [0.39, 0.224, 5.706], [9.917, 0.123, 3.194], [9.832, 2.388, 4.423], [7.71, 0.123, 9.677], [3.059, 4.542, 7.425], [7.543, 4.392, 0.111], [2.249, 7.829, 2.418], [8.962, 6.547, 10.114], [5.14, 6.751, 0.614], [0.986, 8.941, 5.269], [9.766, 1.923, 9.937], [3.694, 10.536, 8.869], [6.385, 9.263, 10.802], [6.833, 7.846, 7.56], [2.862, 0.609, 0.382], [8.134, 6.931, 5.2], [3.917, 5.711, 3.187], [1.632, 11.017, 3.325], [6.453, 5.063, 6.981], [1.273, 6.082, 6.502], [9.562, 6.339, 1.805], [0.507, 7.665, 0.078], [5.466, 1.066, 10.614], [6.249, 6.38, 9.665], [4.608, 3.735, 5.274], [6.711, 2.122, 1.572], [3.978, 1.165, 4.062], [9.936, 4.75, 5.957], [7.757, 9.006, 2.413], [10.957, 8.936, 2.682], [11.123, 0.001, 0.733], [6.898, 0.198, 3.864], [1.052, 7.834, 8.79], [9.312, 8.984, 11.067], [2.402, 3.218, 2.22], [9.424, 8.957, 7.861], [0.375, 3.116, 7.136], [9.533, 9.401, 5.142], [7.414, 10.582, 6.932], [9.532, 1.28, 7.075]], "Ti": [[2.366, 0.745, 4.723], [6.236, 9.744, 3.028], [10.753, 1.922, 5.912], [1.958, 3.986, 0.672], [10.349, 4.637, 7.702], [3.881, 6.954, 1.944], [2.8, 6.523, 7.294], [6.671, 10.948, 0.052], [11.213, 1.013, 10.316], [6.712, 3.992, 1.663], [2.045, 7.203, 10.306], [10.991, 10.095, 4.38]], "Zr": [[4.986, 3.596, 7.259], [4.66, 5.178, 10.553], [7.639, 8.784, 5.977], [9.514, 9.986, 1.548], [0.228, 6.875, 2.103], [1.861, 3.322, 8.534], [8.158, 1.581, 2.967], [9.0, 10.932, 8.224], [3.63, 1.052, 9.726], [7.634, 6.08, 8.278], [10.25, 7.99, 9.518]]}}, "run_times": ["melt and quench on the learned potential PET-MAD-S 1.6 (with VASP's single points, to correct its pressure), 5 runs (96 to 101 atoms): 6,958 to 16,241 s each on 4 vCPUs (AMD EPYC, Intel Xeon).", "r²SCAN+rVV10 relaxation in VASP, 6 runs (96 to 104 atoms): 501 to 1,506 s each on 16 vCPUs (AMD EPYC, Intel Xeon).", "r²SCAN response to a field in VASP, 4 runs (96 to 101 atoms): 1,598 to 4,299 s each on 16 vCPUs (AMD EPYC, Intel Xeon).", "r²SCAN+rVV10 force constants in VASP, 4 runs (96 to 101 atoms): 856 to 1,451 s each on 16 vCPUs (AMD EPYC, Intel Xeon).", "r²SCAN+rVV10 elastic constants in VASP, 6 runs (96 to 104 atoms): 1,301 to 3,668 s each on 16 vCPUs (AMD EPYC, Intel Xeon).", "HSE06 levels in VASP, 4 runs (96 to 101 atoms): 364 to 692 s each on 16 vCPUs (AMD EPYC).", "r²SCAN optical spectrum in VASP, 4 runs (96 to 101 atoms): 803 to 1,311 s each on 16 vCPUs (AMD EPYC, Intel Xeon).", "melt and quench on the learned potential PET-MAD-S 1.6 (104 atoms): 4,754 s on 4 vCPUs (Intel Xeon)."]}